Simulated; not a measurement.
{"formula": "Ca3Zn2P4", "space_group": "C2/m", "property": "dielectric response", "method": {"name": "r²SCAN perturbation theory, at 0 K", "program": "dft", "known_error": "In our tests against measurements, in r²SCAN, electronic permittivities were typically 5% off (81 crystals)."}, "notes": ["HSE06, or a U, can also open a gap in a crystal that is really a metal, and an insulator's response then doesn't apply to it."], "caution": "Some of these results are doubtful; see the notes after them.", "values": {"static_permittivity": null, "electronic_permittivity": null, "ionic_permittivity": null, "refractive_index": null, "principal_refractive_indices": null, "birefringence": null, "reflectance_below_the_gap": null, "electronic_polarisability_Å3_per_formula_unit": null, "static_permittivity_tensor": null, "electronic_permittivity_tensor": null, "born_charges_e": null, "infrared_active_frequencies_cm-1": null, "permittivity_that_each_adds": null, "other_optical_frequencies_cm-1": null, "highest_polar_longitudinal_frequency_cm-1": null}, "structure": {"cell": {"a": 15.06, "b": 4.046, "c": 6.514, "beta": 112.95}, "sites": [["Ca", "2a", 0, 0, 0], ["Ca", "4i", 0.1421, 0, 0.571], ["Zn", "4i", 0.3286, 0, 0.0287], ["P", "4i", 0.207, 0, 0.198], ["P", "4i", 0.4933, 0, 0.3223]], "relaxed_in": "r²SCAN", "starting_structure": "a calculated one, made by putting other elements into a structure from the Materials Project or the Crystallography Open Database and relaxing it with the learned potential PET-OMat"}, "ground_state": {"method": "r²SCAN", "program": "dft", "energy_above_hull_meV_per_atom": 27, "magnetic_order": "none"}, "notes_on_the_results": {"notes": ["No permittivity is given. In r²SCAN the crystal has no gap, so it screens a steady field completely.", "The crystal has no gap in r²SCAN, and a separate run found one of 0.10 eV in HSE06.", "The remaining notes are on the crystal's structure and ground state.", "The ground state's bands, in r²SCAN, touch or overlap only slightly, and that functional can close a real gap."]}}